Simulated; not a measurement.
{"what": "the Si 2p and O 1s XPS lines at a defect", "defect": "a dangling bond on Si, backed by three Si", "place": "0.6 Å into the Si from interface 2, the lower (001) face of Si under HfSiO₄", "stack": "HfSiO₄ on Si(001)", "series": ["XPS lines: the dangling bonds of one stack, in a stack of HfSiO₄ on Si(001)"], "model": "The clean cell has 234 atoms and is 10.9 × 10.9 Å in the plane. It repeats 17 Å of Si and 16 Å of amorphous HfSiO₄, with no vacuum. The cell is a periodic stack of 17 Å of Si(001), at its own r²SCAN lattice in the plane, and 16 Å of amorphous HfSiO₄, of about 5.5 g/cm³. The channel's two faces have 24 Si–O and 4 Si–H bonds, and 2 Si–Si between their own atoms. The film has just enough oxygen to close every shell. The learned potentials NEP89 and PET-MAD melted the film and cooled it over about 160 ps, with restraints that kept the faces' chosen bonds, the layers and a small dipole, and kept it from crystallising. It was chosen from several such quenches for a clean gap and a weak field in the channel, in r²SCAN. r²SCAN made and undid 24 defects in it, to let it settle, and relaxed its atoms and its period. A real interface has many local structures, and this is only one model.", "method": "XPS binding energies by ΔSCF in VASP 6.6.1, with plane waves to 420 eV and PAW potentials, in the screened hybrid HSE06, the meta-GGA r²SCAN and the GGA PBEsol, each self-consistent. A binding energy is the total energy with one core electron taken from one atom, less the ground state's, with the atoms held. The valence electrons relax about the hole. The hole is spherical and has no spin, and the other core electrons are frozen, so there are no multiplets, spin–orbit splittings, satellites or widths. The structures were relaxed beforehand in our DFT code's HSE06. The runs have the one k-point (¼, ¼, ¼). The electron leaves the cell, and the hole's periodic images are removed by this study's own solution of Komsa and Pasquarello's model, with the layers' calculated optical permittivities. That leaves a lone hole at its nearest interface, with the thick layer on each side going on for ever, and with any layer of under 8.5 Å between them as it is. No layer has free carriers. The defect has the lowest form that a search found near its site, from starts that were built by rule or proposed by learned potentials. It's named as it was built, and its bonds show what it became. Only a few of the added and near atoms have a hole. Most near ones were picked for a bond to an added atom or for the largest change of their potential in our DFT code, so they aren't typical. Each charge has the spin that a search for lower electronic states found in our DFT code, and keeps it with the hole. Of the charges that stayed at the defect, those given are up to three that HSE06 has lowest as the Fermi level crosses the gap of Si, with the one at its top, and the neutral one of a bare O vacancy. None under −4 was tried, and those over +4 only for some impurities and added protons. The defect's own images are removed by that model too, with static permittivities, and its cell is lined up with the clean stack at the far atoms. The PAW files are H, Hf_sv_GW, O and Si_GW. VASP's warning from BRMIX comes once, as a charged cell's run starts from neutral atoms' densities, and is harmless there. Where mixing didn't settle, a run went on by direct minimisation, and any error from FEXCP is that first try's.", "known_errors": "Against measurements, this study's HSE06 values (r²SCAN's at metals) were off on average by 0.32 eV (28.4%) in 55 shifts of atoms at interfaces or defects (with the right sign in 50 of the 51 of 0.3 eV or more), 0.33 eV (12.1%) in 16 shifts between layers (with the right sign in 16 of the 16 of 0.3 eV or more) and 0.42 eV (42% of a typical shift of 1 eV) in 38 lines counted from another element's or from a metal's Fermi level. Our marks are 25% with nine right signs in ten for each of the first two groups, and 0.5 eV for the third. By those, the first misses. Without GeO₂'s values, whose miss led us to change Ge's PAW file, the first group was 0.29 eV (26.6%) off, and the first misses. 49 more measured values have no calculated one. A measured peak's assignment to a bonding is itself often inferred, and some were measured on another shell, as Ga's and Ge's 3d. Of the shifts in the first two groups, Si's 36 were 0.20 eV (10.8%) off; O's 12 were 0.50 eV (32.1%) off. As a test of the frozen core, HSE06's shifts between gas molecules were set against all-electron ΔSCF in PySCF: Si 2p was, on average over 5 shifts, 0.26 eV (12%) too large; O 1s was, on average over 15 shifts, 0.02 eV (1%) off. In r²SCAN, a cell of twice the area moved six shifts in three clean stacks by up to 0.04 eV (4% of a shift of 1 eV), and a 4 × 4 mesh of k-points by up to 0.01. A shift between two layers includes this model's interface dipole. Its error can only be judged from the band offsets, which have the functional's own error too. Over this study's defects the size checks average 0.02, 0.03 and 0.07 eV at charges 0, ±1 and ±2 (about 9, 3 and 6% of the initial-state changes), though far-reaching forms have none. At ±3 and ±4, where few have one, the correction for the defect's images averages 0.4 eV (25%). No higher charge has one, so those are the least sure. ", "notes": ["An unpaired electron splits the lines of the atoms that it lies on, and the values are of the mean.", "No value is given where it wasn't run, as r²SCAN's hole had drawn electrons into an empty level. That is so in HSE06 for Si8 in charge +1 and Si8 in charge 0.", "No value is given where the hole pulls an empty level under the filled ones, and draws electrons into it, which sudden photoemission need not do. That is so in r²SCAN and PBEsol for Si8 in charge +1 and Si8 in charge 0.", "A hole and its periodic images can pull an empty level under the filled ones, and the lowest state then has electrons in that level, which sudden photoemission need not put there. Where that happened or was likely, or the run didn't settle, the value is instead that of the state which direct minimisation reaches from the ground state's orbitals, with no empty bands, of which VASP warns. That is so in r²SCAN and PBEsol for O118 in charge +1."], "conventions": "A shift is positive where the binding energy is higher, and counts from a layer's mean line in the clean stack: Si 2p from that of the Si and O 1s from that of the amorphous HfSiO₄. A mean line is that of the layer's regular inner atoms, with their mean initial state and the mean screening of up to three of them. A shift's initial-state part is that of the core's Kohn–Sham level in the ground state, and its final-state part is the rest, which comes from how the hole is screened. Each binding energy is calculated as a difference from the same line in a gas, and put on an absolute scale by the measured Si 2p at 107.3 eV in SiH₄ (as given in Ozaki, arXiv:1607.05544, 2016) and O 1s at 539.9 eV in H₂O (as given in Huang, J. Chem. Theory Comput., 20, 7990, 2024). A shift uses no measured value. The valence edge of Si is its bulk's, at the layer's middle in the clean stack, in each functional's own bands, and a crystal's includes spin–orbit coupling. Its distance from this cell's last filled level is our DFT code's, with r²SCAN's for PBEsol. A measurement from the Fermi level is higher by that level's height over the edge. An IAO charge is an atom's charge in our DFT code's intrinsic atomic orbitals, in HSE06, without the hole. Atoms keep their numbers in the clean stack. A depth counts from the plane that divides two layers, which an interface's own atoms can lie on either side of. Interface 1 is the upper (001) face of Si under HfSiO₄. Interface 2 is the lower (001) face of Si under HfSiO₄. Added atoms follow the last. A change is an atom's binding energy with the defect, less its own in the clean stack. Places in Å count from the defect's centre, with z across the layers. A size check is what a cell of twice the area, relaxed again, would add to a line's initial-state part, going by the potential at that atom in our DFT code's HSE06. The values don't include it.", "mean_lines_of_the_clean_stack": [{"line": "Si 2p", "layer": "Si", "inner_atoms": 71, "of_which_a_hole_counts_in_the_mean": 1, "shift_eV": "the zero", "Si 2p binding energy from the valence edge of Si, eV": {"HSE06": 99.15, "r²SCAN": 99.3, "PBEsol": 99.62}, "standard_deviation_of_their_initial_state_shifts_in_PBEsol_eV": 0.08, "slope_of_the_layer's_initial_state_shifts_along_z_in_PBEsol_eV_per_nm": 0.09, "part of the line that is screening by the other layers, in the continuum model, eV": 0.02}, {"line": "Si 2p", "layer": "amorphous HfSiO₄", "inner_atoms": 17, "of_which_a_hole_counts_in_the_mean": 3, "shift_eV": {"HSE06": 3.39, "r²SCAN": 3.46, "PBEsol": 3.1}, "Si 2p binding energy from the valence edge of Si, eV": {"HSE06": 102.54, "r²SCAN": 102.76, "PBEsol": 102.71}, "standard_deviation_of_their_initial_state_shifts_in_PBEsol_eV": 0.26, "slope_of_the_layer's_initial_state_shifts_along_z_in_PBEsol_eV_per_nm": 0.19, "part of the line that is screening by the other layers, in the continuum model, eV": -0.15}, {"line": "O 1s", "layer": "amorphous HfSiO₄", "inner_atoms": 56, "of_which_a_hole_counts_in_the_mean": 3, "shift_eV": "the zero", "O 1s binding energy from the valence edge of Si, eV": {"HSE06": 531.21, "r²SCAN": 531.48, "PBEsol": 531.69}, "standard_deviation_of_their_initial_state_shifts_in_PBEsol_eV": 0.43, "slope_of_the_layer's_initial_state_shifts_along_z_in_PBEsol_eV_per_nm": 0.19, "part of the line that is screening by the other layers, in the continuum model, eV": -0.12}], "the_same_atoms_in_the_clean_stack": [{"atom": "Si8", "place": "0.5 Å into the Si from interface 2", "bonds_angstrom": {"H126": 1.488, "Si15": 2.34, "Si16": 2.346, "Si5": 2.411}, "iao_charge": 0.07, "Si 2p shift, eV": {"HSE06": -0.06, "r²SCAN": -0.04, "PBEsol": -0.08}, "parts_of_PBEsol's_shift_eV": {"initial_state": -0.27, "final_state": 0.19}}, {"atom": "O118", "place": "0.1 Å into the Si from interface 2", "bonds_angstrom": {"Si1": 1.637, "Si6": 1.637}, "bond_angles_degrees": [144], "iao_charge": -0.9, "O 1s shift, eV": {"HSE06": -0.42, "r²SCAN": -0.36, "PBEsol": -0.36}, "parts_of_PBEsol's_shift_eV": {"initial_state": 0.15, "final_state": -0.51}}], "with_the_defect": [{"charge": "+1", "net_spin_moment_mu_B": 0, "Fermi levels at which our DFT code's HSE06 has it lowest of the charges that stayed at the defect, in eV over the valence edge of Si where that layer comes nearest, in a gap of 1.13 eV": [0.0, 0.09], "place": "1.0 Å into the Si from interface 2", "atoms_with_a_hole": [{"atom": "Si8", "which": "0.0 Å from the defect's centre", "place": "1.0 Å into the Si from interface 2", "bonds_angstrom": {"Si16": 2.291, "Si15": 2.292, "Si5": 2.412}, "bond_angles_degrees": [112, 120, 120], "iao_charge": 0.22, "size_check_eV": 0.01}, {"atom": "O118", "which": "4.1 Å from the defect's centre", "place": "0.1 Å into the Si from interface 2", "bonds_angstrom": {"Si1": 1.626, "Si6": 1.637}, "bond_angles_degrees": [145], "iao_charge": -0.89, "O 1s shift, eV": {"HSE06": -0.03, "r²SCAN": 0.02, "PBEsol": -0.03}, "parts_of_PBEsol's_shift_eV": {"initial_state": 0.51, "final_state": -0.54}, "change_eV": {"HSE06": 0.39, "r²SCAN": 0.38, "PBEsol": 0.33}, "parts_of_PBEsol's_change_eV": {"initial_state": 0.36, "final_state": -0.03}, "size_check_eV": -0.01}], "near_atoms_angstrom": {"Si8": [0.0, 0.0, 0.0], "Si16": [1.99, 0.78, 0.82], "Si15": [-0.84, -2.0, 0.73], "Si5": [-1.75, 1.55, -0.61], "Si22": [0.54, 2.12, 2.18], "Si23": [-2.16, -0.62, 2.19], "O123": [-2.1, 1.41, -2.17], "Si13": [-0.8, 3.37, 0.68], "Si12": [-3.48, 0.74, 0.78], "Si31": [-0.79, 0.74, 3.55], "Si24": [0.63, -3.33, 2.03], "Si7": [-2.48, -3.04, -0.68], "Si1": [3.09, 2.48, -0.41], "Si19": [3.3, -0.65, 2.17], "O118": [1.96, 3.52, -0.93], "O188": [-1.07, -0.3, -4.12], "O116": [-3.68, -1.97, -0.99]}, "PBEsol's initial-state changes of the near atoms' lines, with no hole, eV": {"Si8 2p": 1.3, "Si16 2p": 0.62, "Si15 2p": 0.54, "Si5 2p": 0.38, "Si22 2p": 0.55, "Si23 2p": 0.5, "O123 1s": 0.24, "Si13 2p": 0.34, "Si12 2p": 0.32, "Si31 2p": 0.31, "Si24 2p": 0.3, "Si7 2p": 0.36, "Si1 2p": 0.4, "Si19 2p": 0.31, "O118 1s": 0.36, "O188 1s": 0.14, "O116 1s": 0.31}}, {"charge": "0", "net_spin_moment_mu_B": 1, "hirshfeld_spins_in_dft's_HSE06": {"Si8": 0.58}, "Fermi levels at which our DFT code's HSE06 has it lowest of the charges that stayed at the defect, in eV over the valence edge of Si where that layer comes nearest, in a gap of 1.13 eV": [0.09, 0.85], "place": "0.6 Å into the Si from interface 2", "atoms_with_a_hole": [{"atom": "Si8", "which": "0.0 Å from the defect's centre", "place": "0.6 Å into the Si from interface 2", "bonds_angstrom": {"Si15": 2.327, "Si16": 2.334, "Si5": 2.396}, "bond_angles_degrees": [105, 112, 112], "iao_charge": -0.04, "size_check_eV": 0.0}, {"atom": "O118", "which": "4.1 Å from the defect's centre", "place": "0.1 Å into the Si from interface 2", "bonds_angstrom": {"Si1": 1.636, "Si6": 1.637}, "bond_angles_degrees": [144], "iao_charge": -0.9, "O 1s shift, eV": {"HSE06": -0.42, "r²SCAN": -0.35, "PBEsol": -0.35}, "parts_of_PBEsol's_shift_eV": {"initial_state": 0.16, "final_state": -0.51}, "change_eV": {"HSE06": 0.01, "r²SCAN": 0.01, "PBEsol": 0.01}, "parts_of_PBEsol's_change_eV": {"initial_state": 0.01, "final_state": 0.0}, "size_check_eV": 0.0}], "near_atoms_angstrom": {"Si8": [0.0, 0.0, 0.0], "Si15": [-0.95, -1.82, 1.09], "Si16": [1.8, 0.89, 1.19], "Si5": [-1.79, 1.58, -0.24], "O123": [-2.27, 1.54, -1.79], "Si22": [0.45, 2.23, 2.57], "Si23": [-2.28, -0.53, 2.57], "Si13": [-0.92, 3.45, 1.06], "Si12": [-3.57, 0.85, 1.16], "Si7": [-2.58, -2.91, -0.27], "Si1": [2.96, 2.55, -0.01], "O188": [-1.21, -0.17, -3.77], "Si24": [0.49, -3.2, 2.39], "Si19": [3.16, -0.51, 2.53], "Si31": [-0.9, 0.85, 3.91], "O118": [1.85, 3.63, -0.55], "O116": [-3.8, -1.86, -0.61]}, "PBEsol's initial-state changes of the near atoms' lines, with no hole, eV": {"Si8 2p": 0.21, "Si15 2p": 0.05, "Si16 2p": 0.07, "Si5 2p": 0.0, "O123 1s": -0.01, "Si22 2p": 0.06, "Si23 2p": 0.04, "Si13 2p": 0.01, "Si12 2p": 0.0, "Si7 2p": 0.01, "Si1 2p": 0.01, "O188 1s": 0.0, "Si24 2p": 0.01, "Si19 2p": 0.01, "Si31 2p": 0.0, "O118 1s": 0.01, "O116 1s": 0.01}}, {"charge": "−1", "net_spin_moment_mu_B": 0, "Fermi levels at which our DFT code's HSE06 has it lowest of the charges that stayed at the defect, in eV over the valence edge of Si where that layer comes nearest, in a gap of 1.13 eV": [0.85, 1.13], "place": "0.2 Å into the Si from interface 2", "atoms_with_a_hole": [{"atom": "Si8", "which": "0.0 Å from the defect's centre", "place": "0.2 Å into the Si from interface 2", "bonds_angstrom": {"Si15": 2.367, "Si16": 2.379, "Si5": 2.425}, "bond_angles_degrees": [94, 100, 101], "iao_charge": -0.3, "Si 2p shift, eV": {"HSE06": -1.47, "r²SCAN": -1.42, "PBEsol": -1.24}, "parts_of_PBEsol's_shift_eV": {"initial_state": -1.16, "final_state": -0.08}, "change_eV": {"HSE06": -1.41, "r²SCAN": -1.38, "PBEsol": -1.16}, "parts_of_PBEsol's_change_eV": {"initial_state": -0.89, "final_state": -0.27}, "size_check_eV": 0.0}, {"atom": "O118", "which": "4.1 Å from the defect's centre", "place": "0.1 Å into the Si from interface 2", "bonds_angstrom": {"Si6": 1.637, "Si1": 1.643}, "bond_angles_degrees": [143], "iao_charge": -0.9, "O 1s shift, eV": {"HSE06": -0.79, "r²SCAN": -0.71, "PBEsol": -0.66}, "parts_of_PBEsol's_shift_eV": {"initial_state": -0.14, "final_state": -0.52}, "change_eV": {"HSE06": -0.37, "r²SCAN": -0.35, "PBEsol": -0.3}, "parts_of_PBEsol's_change_eV": {"initial_state": -0.29, "final_state": -0.01}, "size_check_eV": -0.01}], "near_atoms_angstrom": {"Si8": [0.0, 0.0, 0.0], "Si15": [-1.05, -1.58, 1.42], "Si16": [1.55, 0.97, 1.51], "Si5": [-1.83, 1.59, 0.12], "O123": [-2.43, 1.65, -1.41], "O188": [-1.37, -0.02, -3.45], "Si22": [0.31, 2.36, 2.94], "Si23": [-2.42, -0.41, 2.94], "Si7": [-2.7, -2.75, 0.14], "Si1": [2.77, 2.65, 0.39], "Si13": [-1.07, 3.54, 1.43], "Si24": [0.31, -3.03, 2.73], "Si12": [-3.68, 0.99, 1.52], "O118": [1.7, 3.76, -0.17], "Si19": [2.98, -0.35, 2.87], "O125": [-2.29, -3.21, -1.39], "O234": [1.59, 1.67, -3.54]}, "PBEsol's initial-state changes of the near atoms' lines, with no hole, eV": {"Si8 2p": -0.89, "Si15 2p": -0.41, "Si16 2p": -0.42, "Si5 2p": -0.4, "O123 1s": -0.24, "O188 1s": -0.17, "Si22 2p": -0.36, "Si23 2p": -0.37, "Si7 2p": -0.3, "Si1 2p": -0.31, "Si13 2p": -0.31, "Si24 2p": -0.29, "Si12 2p": -0.32, "O118 1s": -0.29, "Si19 2p": -0.29, "O125 1s": -0.15, "O234 1s": -0.13}}], "agreement_of_the_functionals_on_the_changes": {"margin": 0.1, "all methods": {"on_each_atom's_sign": {"agree": 3, "disagree": 0, "too_close_to_tell": 1}, "on_each_pair's_order": {"agree": 6, "disagree": 0}}, "r²SCAN against HSE06": {"on_each_atom's_sign": {"agree": 3, "disagree": 0, "too_close_to_tell": 1}, "on_each_pair's_order": {"agree": 6, "disagree": 0}, "mean_difference": 0.01, "mean_absolute_difference_as_percent_of_the_mean_size": 2.8, "mean_absolute_difference_in_changes_between_atoms_as_percent_of_their_mean_size": 2.4}, "PBEsol against HSE06": {"on_each_atom's_sign": {"agree": 3, "disagree": 0, "too_close_to_tell": 1}, "on_each_pair's_order": {"agree": 6, "disagree": 0}, "mean_difference": 0.065, "mean_absolute_difference_as_percent_of_the_mean_size": 17.4, "mean_absolute_difference_in_changes_between_atoms_as_percent_of_their_mean_size": 17.3}}, "median minutes for one hole on 32 CPUs, with each functional starting from the last one's orbitals": {"PBEsol": 4.7, "r²SCAN": 6.6, "HSE06": 26.5}, "run_times": ["single points of the ground state in VASP, in PBEsol, then r²SCAN, then HSE06, 4 runs (233 to 234 atoms): 2,613 to 5,544 s each on 32 vCPUs (AMD EPYC, Intel Xeon).", "single points with a core hole in VASP, in PBEsol, then r²SCAN, then HSE06, 13 runs (233 to 234 atoms): 1,469 to 6,553 s each on 32 vCPUs (AMD EPYC, Intel Xeon).", "single points with a core hole in VASP, in PBEsol, then r²SCAN, 2 runs (233 atoms): 1,531 to 3,501 s each on 32 vCPUs (AMD EPYC).", "single points with a core hole and no empty bands in VASP, from PBEsol's ground state, in PBEsol, then r²SCAN (233 atoms): 549 s on 32 vCPUs (AMD EPYC)."]}